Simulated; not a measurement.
{"formula": "WO3", "space_group": "P2_1/c", "property": "point defect", "of": {"defect": "B on O's site", "site": ["O", "4e", 0.2482, 0.1849, 0.4941]}, "method": {"name": "r²SCAN supercell at one k-point, searched from several starting structures in PBEsol, corrected for its size, and set against HSE06's band edges", "program": "VASP 6.6.1, with our DFT code for the band edges and the permittivity, and pydefect 0.10.1 for the correction", "known_error": "This sort of defect wasn't checked systematically, but donors' levels deeper than 0.1 eV were 0.4 eV from measured ones on average, and anion vacancies' 0.6 eV; formation energies were 0.5 eV off for Schottky and Frenkel pairs, nearly all in halides, and a like calculation of neutral oxygen vacancies was 0.8 eV off."}, "notes": ["The band edges are HSE06's, by our DFT code, 3.1 eV apart. Aligned by the mean electrostatic potential, HSE06's valence-band top lies 0.68 eV below r²SCAN's, and its conduction-band bottom 0.28 eV above r²SCAN's, whose gap is 2.12 eV with the supercell's settings. These values leave out spin–orbit coupling, which narrows the ground state's gap by 0.02 eV. Unless it is said below, a deep level stays put while those edges move, so its depth changes by that edge's shift.", "The remaining notes are on the crystal's structure and ground state.", "The gap in r²SCAN is typically 20 to 30% too narrow, by our tests."], "caution": "Some of these results are doubtful; see the notes after them.", "values": {"stable_charges": null, "transition_levels": null, "formation_energy_with_fermi_level_at_valence_band_top_eV": null, "formation_energy_with_fermi_level_in_mid_gap_eV": null}, "structure": {"cell": {"a": 5.285, "b": 5.193, "c": 7.742, "beta": 91.37}, "sites": [["W", "4e", 0.2458, 0.2351, 0.2139], ["O", "4e", 0.0395, 0.5372, 0.2827], ["O", "4e", 0.2482, 0.1849, 0.4941], ["O", "4e", 0.4687, 0.5315, 0.7173]], "relaxed_in": "r²SCAN", "starting_structure": "a calculated one from the Materials Project"}, "ground_state": {"method": "r²SCAN", "program": "our DFT code", "energy_above_hull_meV_per_atom": 0, "magnetic_order": "none"}, "notes_on_the_results": {"notes": ["Charges from +3 to −3 were calculated, in a supercell of 64 atoms whose images lie 10.4 Å apart. There, at one mean-value k-point, away from Γ, VASP relaxed 127 defect structures with PBEsol, and then, with r²SCAN, the best at each charge that the defect held. A relaxation stops, often at its first step in the second functional, once it is predicted to gain under 4 meV more in the first or 8 meV in the second, and that gain is counted. One that runs out of steps may have up to 50 meV left. The size correction (after Kumagai and Oba) uses a static permittivity of 10 to 60 by axis. Each of three sites of O had its own search through the charges. The numbers here are for the site O2, on which the defect costs least in r²SCAN, to within 0.05 eV, at a charge of +3.", "The defect's levels aren't settled, since at a charge of +3 the whole cell rearranged. Started from the same rearrangement, the perfect supercell gains nothing that matters in PBEsol, so the rearrangement is the defect's own, and reaches too far for this cell.", "The study goes on without counting those runs of the defect, so none of the numbers below is settled. As the Fermi level rises through the gap, the defect's charge goes from +3 to +2, then +1, then 0. (+3/+2) is shallow: no deeper state of its electron was found, and a hydrogen-like model with a calculated band mass of 0.94 free-electron masses binds it by roughly 0.14 eV. (+2/+1) is shallow: no deeper state of its electron was found, and a hydrogen-like model with a calculated band mass of 0.94 free-electron masses binds it by roughly 0.064 eV. (+1/0) is shallow: no deeper state of its electron was found, and a hydrogen-like model with a calculated band mass of 0.94 free-electron masses binds it by roughly 0.016 eV.", "At a charge of +3, it has 2 O at 1.34 Å, where O had 1 W at 1.75 Å (of which 1 W is now 2.26 Å away), and lies 1.6 Å off the site, and one O atom has moved 0.7 Å towards the defect's site.", "Formation energy, not settled: −0.16 eV with the Fermi level in mid-gap (−4.79 eV at the valence-band top and 4.25 eV at the conduction-band bottom), under the conditions of growth that favour the defect most, with chemical potentials, counted from the elements at 0 K, of −2.91 eV for B and −2.30 eV for O, in equilibrium with solid B₂O₃ from the Materials Project and solid W₉O₂₆ (structure by analogy). Where the energy is below zero, the defect would form until it had moved the Fermi level.", "At a charge of +3, +1 and −1 at least one starting structure didn't settle, or rearranged the whole cell, and is left out.", "The levels on the other sites are only for information, and are from r²SCAN's energies, counted from HSE06's valence-band top. On O1 it costs 0.29 eV more in mid-gap, and has (+3/+2) shallow, about 0.14 eV from the conduction-band bottom by a hydrogen-like model; (+2/+1) shallow, about 0.064 eV from the conduction-band bottom by a hydrogen-like model; (+1/0) shallow, about 0.016 eV from the conduction-band bottom by a hydrogen-like model. On O3 it costs 2.20 eV more in mid-gap, and has (+2/+1) not settled; (+1/0) not settled, though that isn't settled. On O3 the levels aren't settled, since at a charge of +3 the whole cell rearranged. Started from the same rearrangement, the perfect supercell gains nothing that matters in PBEsol, so the rearrangement is the defect's own, and reaches too far for this cell. So a lower state on another site may have been missed.", "No charge more positive than +3 was calculated, though it may reach one, so a level may be missing, and the formation energy too high. Only the nearest neighbours are listed, so longer bonds may be left out. An element's sites are numbered in the order in which the structure lists them.", "No functional gave this defect settled charges or levels, so there are none to compare."]}, "run_times": {"this_property": ["Our DFT code, r²SCAN single point (16 atoms, 48 k-points): 5 s on 4 vCPUs (AMD EPYC).", "Our DFT code, HSE06 single point with band energies (16 atoms, 48 k-points, bands at 4 k-points): 72 s on 16 vCPUs (Intel Xeon).", "Our DFT code, r²SCAN single point with band energies (16 atoms, 96 k-points, bands at 4 k-points): 7 s on 4 vCPUs (AMD EPYC).", "Our DFT code, r²SCAN DFPT Γ-point phonons, permittivity and Born charges with their ground state (16 atoms, 72 k-points, further k-points of its own for the field's response): 84 s on 16 vCPUs (Intel Xeon).", "pydefect, finite-size charge corrections, 134 runs: 1 to 3 s each on 4 vCPUs, summing to 4.7 min.", "Its runs, timed or not, include those on the perfect crystal, and any on an element, but not those behind its hull of competing phases."]}}